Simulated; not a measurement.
{"formula": "Ca3WN3", "space_group": "Cmcm", "property": "band gap", "method": {"name": "HSE06, without phonons or spin–orbit coupling", "program": "dft", "known_error": "In our tests HSE06 left no gap in two magnets that are measured to have one of about 1 eV or more."}, "notes": ["The calculation keeps the crystal's symmetry, so it could miss a gap that needs orbitals or charges to order, or atoms to pair."], "caution": "The crystal's structure or ground state is in some doubt; see the notes after the results.", "structure": {"cell": {"a": 8.582, "b": 10.424, "c": 5.167}, "sites": [["Ca", "4c", 0, 0.11, 0.25], ["Ca", "8g", 0.2132, 0.3873, 0.25], ["W", "4c", 0, 0.694, 0.25], ["N", "4c", 0, 0.8741, 0.25], ["N", "8g", 0.2011, 0.6209, 0.25]], "relaxed_in": "r²SCAN", "starting_structure": "a guess, made by putting other elements into another crystal's structure, and relaxing or resizing it with learned potentials"}, "values": {"band_gap_eV": 0.0}, "ground_state": {"method": "r²SCAN", "program": "dft", "energy_above_hull_meV_per_atom": 22, "band_gap_eV": 0.0, "band_gap_with_spin_orbit_eV": 0.0, "magnetic_order": "ferromagnetic", "kind_of_order_is_decided_in_this_method": false}, "notes_on_the_results": {"notes": ["Neither spin has a gap at the Fermi level in HSE06.", "The remaining notes are on the crystal's structure and ground state.", "Learned potentials relaxed some other structures of this formula and put them higher, and DFT didn't calculate them, so one may still be lower.", "The magnetic order is undecided, since a rougher run with opposed spins, which are slight within the atomic spheres, ended near or below parallel spins and wasn't followed up. DFT often gives a metal weak moments that the real one lacks, so this one's may not be real."]}, "run_times": {"this_property": ["HSE06 single point with band energies, 2 runs (14 atoms, 64 k-points, bands at 5 k-points, spin-polarised): 44 to 70 s each on 16 vCPUs (AMD EPYC).", "PBEsol+U single point, 4 runs (14 atoms, 3×3×3 k-mesh, spin-polarised): 8 to 11 s each on 4 vCPUs (AMD EPYC), summing to 37 s.", "PBEsol+U search for the lowest filling of the orbitals (14 atoms, 3×3×3 k-mesh, spin-polarised, light settings): 18 s on 4 vCPUs (AMD EPYC).", "Together these used 34 vCPU-minutes."]}}